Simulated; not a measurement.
{"formula": "Sb2Te3", "space_group": "R-3m", "property": "sound speeds, the Debye temperature, and rough estimates of the thermal conductivity", "method": {"name": "Christoffel's equation for sound, starting from the crystal as relaxed in r²SCAN", "program": "dft", "run_in": "r²SCAN", "by_quantity": ["Debye temperature, longitudinal speed of sound, transverse speed of sound: r²SCAN, from the elastic constants"], "in_general": "The elastic constants, from strained cells in the ground state's own method, give the speeds and the Debye temperature. Cahill's model gives the conductivity of a glass, and Slack's formula a rough one for the crystal, with no scattering calculated and the anharmonicity guessed from Poisson's ratio. In our test on 51 measured crystals, with r²SCAN's elastic constants, Slack's was typically off by a factor of 2.6, either way. The ground state's own program gives the stresses. Our own scripts fit the elastic constants to them, and apply the published formulas.", "caveats": ["r²SCAN has no long-range dispersion forces, so any speed that rests on contacts between neutral layers, chains or molecules is unsure."]}, "notes": ["r²SCAN has no long-range dispersion forces, so any speed that rests on contacts between neutral layers, chains or molecules is unsure."], "values": {"longitudinal_sound_speed_of_a_polycrystal_in_km/s": 2.59, "shear_sound_speed_of_a_polycrystal_in_km/s": 1.55, "Debye_mean_of_the_sound_speeds_in_km/s": 1.6, "highest_sound_speed_in_any_direction_in_km/s": 3.39, "lowest_sound_speed_in_any_direction_in_km/s": 1.2, "acoustic_impedance_of_a_polycrystal_in_MRayl": 15.8, "Debye_temperature_from_the_elastic_constants_in_K": 147, "least_lattice_thermal_conductivity_at_300_K_by_Cahill's_model_in_W/(m_K)": 0.3, "lattice_thermal_conductivity_at_300_K_by_Slack's_formula_in_W/(m_K)": 2.5}, "structure": {"cell": {"a": 4.305, "c": 31.958}, "sites": [["Sb", "6c", 0, 0, 0.3956], ["Te", "3a", 0, 0, 0], ["Te", "6c", 0, 0, 0.2182]], "relaxed_in": "r²SCAN", "starting_structure": "a measured one from the Crystallography Open Database"}, "notes_on_the_results": {"notes": ["Sound, from the elastic constants by the DFT code's r²SCAN: in a polycrystal 2.59 km/s lengthwise and 1.55 in shear, from a bulk modulus of 21.4 GPa, a shear modulus of 14.6 GPa and a density of 6.08 g/cm³. Its acoustic impedance is 15.8 MRayl.", "The three waves' speeds in km/s are 3.35, 2.12 and 1.20 along a; 1.75, 1.30 and 1.30 along c. Over all directions they range from 1.20 to 3.39.", "Debye temperature: 147 K, from a mean speed of 1.60 km/s, which is over the single crystal's directions and weights the slowest waves most.", "Cahill's model gives 0.30 W/(m K) at 300 K for the conductivity that its lattice would have as a glass, which is roughly the least that it could have.", "Slack's formula gives 2.5 W/(m K) at 300 K, for 5 atoms in the primitive cell and a Grüneisen parameter of 1.38, which is only guessed from Poisson's ratio, 0.22. No scattering of phonons was calculated."]}, "run_times": {"this_calculation": ["r²SCAN relaxation in a fixed cell for the elastic constants, 5 runs (5 atoms, 16×16×16 k-mesh): from 46 s to 3.2 min (both of those: 3 steps) on 16 vCPUs (Intel Xeon), summing to 12 min.", "r²SCAN single point for the elastic constants (5 atoms, 16×16×16 k-mesh): 14 s on 16 vCPUs (Intel Xeon).", "Together these used 3.2 vCPU-hours."]}}